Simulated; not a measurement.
{"formula": "CaSc2MoO6", "space_group": "P1", "property": "phonon spectrum", "method": {"name": "harmonic phonons by finite displacements in r²SCAN+U", "program": "The DFT code for the forces and phonopy 4.13 for the dynamical matrices, with our own scripts for the force constants, their interpolation and the sums", "known_error": "In our tests of r²SCAN on magnetic insulators, mostly with a U, the highest optical frequency at Γ, without any longitudinal shift, was typically 1% from the measured one and at worst 35% (17 crystals), and the entropy, which lacks the spins' part, up to 22% too low (4). Those tests had phonopy's usual interpolation, and not this one, which hasn't been tested against measurement. It's least sure for the softest sound waves, which it can make too stiff or too soft, and so for the displacements, above all in layers, chains or molecules."}, "notes": ["The force constants are from frozen waves at 8 distinct wavevectors, on a superlattice that is at least 10 Å across.", "The LO–TO splitting is from Born charges and ε∞ found by perturbation theory with PBEsol+U, on the crystal as relaxed in PBEsol+U, with a U of 4.38 eV on Mo, so the longitudinal modes and the highest frequency are less sure than the rest.", "The optical frequencies at Γ are without the shift of the longitudinal modes.", "The sums over the modes are given whether or not the crystal survives to each temperature, and leave out anharmonicity, thermal expansion and the spins' part.", "An instability between the calculated wavevectors could be missed, as could a weak one to a uniform strain.", "The Debye temperature is that of a Debye spectrum with the same mean frequency, and can lie far from the usual one, which rests on the sound waves.", "Wavevectors q are in the reciprocal axes of the conventional cell.", "The remaining notes are on the crystal's structure and ground state.", "The gap in r²SCAN+U may be too narrow, but a U on Mo or W can also open a gap in a crystal that is really a metal.", "r²SCAN+U can choose the wrong magnetic order, or give one to a crystal that really has none."], "structure": {"cell": {"a": 5.402, "b": 5.411, "c": 5.706, "alpha": 90.46, "beta": 117.46, "gamma": 119.41}, "sites": [["Ca", "1a", 0, 0, 0], ["Sc", "1a", 0.5546, 0.2761, 0.827], ["Sc", "1a", 0.5669, 0.7886, 0.3512], ["Mo", "1a", 0.9635, 0.4772, 0.444], ["O", "1a", 0.0735, 0.4322, 0.1578], ["O", "1a", 0.0816, 0.2066, 0.6329], ["O", "1a", 0.4554, 0.8895, 0.6401], ["O", "1a", 0.5085, 0.0829, 0.1515], ["O", "1a", 0.7372, 0.6491, 0.1602], ["O", "1a", 0.7655, 0.5666, 0.6336]], "relaxed_in": "r²SCAN+U (U = 2.7 eV on Mo)", "starting_structure": "a calculated one from the Alexandria database"}, "values": {"has_imaginary_modes": false, "highest_frequency_cm-1": 706, "optical_frequencies_at_gamma_cm-1": [173, 219, 228, 235, 245, 254, 274, 280, 284, 302, 316, 333, 346, 355, 367, 386, 409, 423, 439, 452, 467, 505, 515, 522, 535, 634, 654], "highest_longitudinal_frequency_at_gamma_cm-1": 705, "frequencies_at_zone_boundary_cm-1": {"q = (1/2, 1/2, 0)": [90, 129, 138, 143, 162, 180, 217, 248, 253, 270, 280, 294, 312, 324, 327, 344, 365, 378, 389, 408, 431, 447, 462, 495, 502, 524, 559, 608, 670, 699], "q = (0, 1/2, 0)": [95, 127, 135, 145, 169, 186, 228, 240, 243, 271, 287, 297, 308, 315, 318, 339, 365, 379, 394, 406, 434, 456, 463, 492, 500, 520, 580, 630, 644, 680], "q = (1/2, 0, 1/2)": [95, 122, 134, 147, 164, 182, 235, 244, 252, 264, 286, 303, 306, 314, 329, 348, 359, 379, 387, 400, 437, 455, 470, 500, 513, 530, 567, 622, 645, 683], "q = (1/2, 0, 0)": [104, 128, 149, 150, 179, 203, 208, 221, 235, 248, 262, 278, 292, 326, 344, 351, 366, 379, 393, 420, 428, 466, 477, 495, 503, 522, 573, 608, 628, 681], "q = (1/2, 1/2, 1/2)": [119, 126, 144, 155, 164, 201, 205, 222, 240, 250, 281, 284, 306, 313, 330, 358, 366, 376, 401, 405, 443, 447, 491, 498, 514, 526, 559, 609, 634, 683], "q = (0, 0, 1/2)": [119, 120, 147, 152, 157, 179, 232, 252, 265, 276, 288, 299, 309, 318, 332, 352, 359, 363, 389, 397, 439, 454, 473, 503, 515, 518, 533, 625, 658, 686], "q = (0, 1/2, 1/2)": [120, 125, 144, 156, 165, 197, 211, 224, 231, 248, 261, 283, 310, 321, 334, 355, 374, 387, 401, 408, 438, 459, 465, 505, 508, 523, 557, 608, 631, 690]}, "dispersion_cm-1": {"(ζ, 0, 0)": {"ζ = 0": [0, 0, 0, 175, 219, 229, 235, 246, 254, 275, 280, 294, 305, 327, 336, 347, 363, 370, 407, 410, 424, 443, 466, 501, 514, 519, 535, 632, 653, 669], "ζ = 1/4*": [79, 84, 141, 153, 172, 210, 228, 237, 252, 261, 271, 283, 306, 326, 341, 349, 367, 382, 393, 416, 427, 454, 472, 498, 503, 524, 540, 628, 647, 675], "ζ = 1/2": [104, 128, 149, 150, 179, 203, 208, 221, 235, 248, 262, 278, 292, 326, 344, 351, 366, 379, 393, 420, 428, 466, 477, 495, 503, 522, 573, 608, 628, 681]}, "(0, ζ, 0)": {"ζ = 0": [0, 0, 0, 174, 219, 229, 235, 247, 254, 275, 280, 284, 311, 317, 333, 349, 366, 374, 401, 419, 423, 442, 467, 505, 515, 521, 535, 632, 654, 678], "ζ = 1/4*": [68, 73, 135, 153, 194, 202, 222, 230, 251, 276, 285, 293, 307, 319, 332, 351, 358, 381, 400, 405, 430, 452, 463, 499, 506, 519, 556, 635, 649, 679], "ζ = 1/2": [95, 127, 135, 145, 169, 186, 228, 240, 243, 271, 287, 297, 308, 315, 318, 339, 365, 379, 394, 406, 434, 456, 463, 492, 500, 520, 580, 630, 644, 680]}, "(0, 0, ζ)": {"ζ = 0": [0, 0, 0, 177, 225, 228, 235, 246, 254, 274, 280, 301, 315, 333, 345, 348, 356, 367, 388, 417, 426, 444, 458, 500, 515, 519, 535, 632, 647, 676], "ζ = 1/4*": [68, 70, 115, 170, 190, 195, 230, 254, 269, 280, 285, 299, 311, 321, 339, 346, 358, 371, 385, 410, 432, 449, 466, 501, 514, 518, 535, 626, 654, 682], "ζ = 1/2": [119, 120, 147, 152, 157, 179, 232, 252, 265, 276, 288, 299, 309, 318, 332, 352, 359, 363, 389, 397, 439, 454, 473, 503, 515, 518, 533, 625, 658, 686]}}, "density_of_states": {"bin_width_cm-1": 40, "percent_of_modes": [0, 1, 4, 8, 6, 7, 10, 9, 9, 10, 6, 7, 7, 5, 1, 4, 3, 3]}, "mean_frequency_cm-1": 355, "mean_frequency_by_element_cm-1": {"Ca": 235, "Sc": 281, "Mo": 232, "O": 420}, "debye_temperature_of_the_mean_frequency_K": 681, "widest_gap_cm-1": 23, "branch_groups": [{"branches": 27, "range_cm-1": [0, 583], "kinetic_energy_percent": {"O": 57, "Sc": 22, "Ca": 11, "Mo": 11}}, {"branches": 3, "range_cm-1": [606, 706], "kinetic_energy_percent": {"O": 91}}], "zero_point_energy_meV_per_atom": 66.0, "vibrational_free_energy_meV_per_atom": {"50 K": 66, "100 K": 65, "200 K": 58, "298 K": 43, "600 K": -38, "1000 K": -201}, "vibrational_entropy_J_per_K_mol_atoms": {"50 K": 0.6, "100 K": 3.3, "200 K": 10.8, "298 K": 17.7, "600 K": 32.8, "1000 K": 45.0}, "isochoric_heat_capacity_J_per_K_mol_atoms": {"50 K": 1.8, "100 K": 6.7, "200 K": 15.1, "298 K": 19.3, "600 K": 23.3, "1000 K": 24.3}, "isochoric_specific_heat_at_298_K_J_per_g_K": 0.599, "mean_on_site_force_constant_N_per_m": {"Ca": 155, "Sc": 248, "Mo": 406, "O": 186}, "rms_displacement_along_one_axis_at_298_K_Å": {"Ca": 0.079, "Sc": 0.066, "Mo": 0.059, "O": 0.077}, "rms_displacement_along_one_axis_at_0_K_Å": {"Ca": 0.047, "Sc": 0.041, "Mo": 0.032, "O": 0.055}, "rms_displacement_by_axis_at_298_K_Å": {"Ca": {"a": 0.076, "b": 0.075, "c": 0.082}, "Sc": {"a": 0.065, "b": 0.066, "c": 0.066}, "Mo": {"a": 0.059, "b": 0.059, "c": 0.061}, "O": {"a": 0.076, "b": 0.076, "c": 0.078}}}, "ground_state": {"method": "r²SCAN+U", "program": "dft", "energy_above_hull_meV_per_atom": 74, "magnetic_order": "antiferromagnetic"}, "notes_on_the_results": {"notes": ["For the interpolation, each force constant, apart from the dipoles' part, which is summed by Ewald's method, is shared among its pair's periodic images, with weights that fall as the seventh power of their distance, and the shares are then adjusted to meet Born and Huang's conditions of rotational invariance and zero stress. That leaves the modes at the superlattice's own wavevectors as they were calculated.", "The zone's boundary is listed only where a wave doubles the cell. The softest mode there has 33% of its kinetic energy on O, 30% on Mo, 22% on Sc and 15% on Ca. O moves furthest.", "The forces are those of its calculated antiferromagnetic order at 0 K.", "The dispersion's lines are in the reciprocal axes of the conventional cell, and run from Γ up to the wave that doubles the primitive cell. A point with * is interpolated, which is least sure for the lowest branches, and can make a real mode imaginary, or an imaginary one real. At ζ = 0 the longitudinal modes have their shift for that direction."]}, "run_times": {"this_property": ["r²SCAN+U single point, 280 runs (spin-polarised): from 21 s (20 atoms, 108 k-points) to 2.1 min (40 atoms, 54 k-points) on 16 vCPUs, summing to 5.1 h.", "PBEsol+U single point, 4 runs (20 atoms, spin-polarised): from 29 s (24 k-points, light settings) to 58 s (36 k-points) on 4 vCPUs (Intel Xeon), summing to 2.7 min.", "PBEsol+U single point (20 atoms, 168 k-points, spin-polarised): 56 s on 16 vCPUs (Intel Xeon).", "PBEsol+U search for the lowest filling of the orbitals, 2 runs (20 atoms, 12 k-points, spin-polarised, light settings): 21 to 98 s each on 4 vCPUs (Intel Xeon).", "PBEsol+U relaxation (20 atoms, 36 k-points, spin-polarised, 9 steps): 44 s on 16 vCPUs (Intel Xeon).", "PBEsol+U single point with band energies, 2 runs (20 atoms, 168 k-points, spin-polarised): 29 s (bands at 15 k-points) and 99 s (bands at 145 k-points) on 16 vCPUs (Intel Xeon).", "PBEsol+U DFPT permittivity and Born charges with their ground state (20 atoms, 64 k-points, further k-points of its own for the field's response, spin-polarised): 79 s on 16 vCPUs (Intel Xeon).", "phonopy, phonon spectrum and thermal properties from given force constants (10 atoms): 5 s on 4 vCPUs (AMD EPYC).", "phonopy, phonon spectrum and thermal properties from given force constants (10 atoms): 49 s on 1 vCPU (Intel Xeon).", "phonopy, phonon density of states from given force constants (10 atoms): 21 s on 1 vCPU (Intel Xeon).", "phonopy, phonon dispersion from given force constants (10 atoms): 1 s on 1 vCPU (Intel Xeon).", "Together these used 83 vCPU-hours."]}}